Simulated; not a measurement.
{"formula": "V4WRh", "space_group": "C2/m", "property": "relaxed structure and formation energy", "method": {"name": "r²SCAN", "program": "dft", "known_error": "On alloys and other crystals with few anions or none in our tests, it missed measured formation enthalpies by 0.05 eV per atom and volumes by 1.5% on average. Its competing phases and elements may have used any of our builds. Put on one zero, their energies agreed within 0.13 meV per atom in nine of ten, but about one magnetic run in fifty ended in another state."}, "notes": ["A learned potential took the relaxation's first steps, and DFT finished it. No distortion of lower symmetry was looked for, except any that an order of spins or orbitals brings, so the crystal may be unstable against one.", "The values with spin–orbit coupling rest on a further run, with no atom moved. All the others leave it out.", "The hull is built from a list of measured and predicted phases of these elements, in the same method. Most of those were relaxed by a learned potential and then loosely by DFT, which in a few left the potential's cell as it was.", "In our tests the cohesive energies of 22 transition metals missed by 0.4 eV per atom on average, and a compound carries its elements' errors in proportion.", "The states at the Fermi level are averaged over about 0.1 eV.", "A label such as V1 counts that element's sites, in the structure's order.", "The formation energy is relative to bcc V, bcc W and fcc Rh.", "Our list of phases has no other structure of this formula, so none was compared."], "values": {"formation_energy_eV_per_atom": -0.258, "energy_above_hull_meV_per_atom": 15, "cohesive_energy_eV_per_atom": 5.61, "band_gap_eV": 0.0, "states_at_fermi_level_per_eV_per_atom": 0.57, "unenhanced_sommerfeld_coefficient_mJ_per_K2_per_mol_of_atoms": 1.35, "density_g_per_cm3": 9.95, "volume_Å3_per_atom": 13.65, "magnetic_order": "none", "formation_energy_with_spin_orbit_eV_per_atom": -0.252, "band_gap_with_spin_orbit_eV": 0.0, "states_at_fermi_level_with_spin_orbit_per_eV_per_atom": 0.57, "dimensions_of_bonding": 3, "is_polar": false, "nearest_neighbours_Å": {"V–V": 2.57, "V–W": 2.61, "V–Rh": 2.62}, "neighbours": {"V1": "9 V (4 at 2.57 to 2.58 and 5 at 2.98 to 3.08 Å), 2 W at 2.63 Å and 3 Rh (2 at 2.64 and 1 at 2.97 Å)", "V2": "9 V (4 at 2.58 and 5 at 2.98 to 3.08 Å), 3 W (2 at 2.61 and 1 at 3.00 Å) and 2 Rh at 2.62 Å", "W": "10 V (4 at 2.61, 4 at 2.63 and 2 at 3.00 Å), 2 Rh at 3.00 Å and 2 W at 3.01 Å", "Rh": "10 V (4 at 2.62, 4 at 2.64 and 2 at 2.97 Å), 2 W at 3.00 Å and 2 Rh at 3.01 Å"}, "lowest_mixture_of_other_formulas": [{"formula": "V3Rh", "space_group": "Pm-3n", "share_of_atoms": 0.583, "formation_energy_eV_per_atom": -0.365, "structure_is_from": "the Materials Project"}, {"formula": "VW2", "space_group": "I4/mmm", "share_of_atoms": 0.25, "formation_energy_eV_per_atom": -0.096, "structure_is_from": "OQMD"}, {"formula": "V7Rh", "space_group": "I4/mmm", "share_of_atoms": 0.167, "formation_energy_eV_per_atom": -0.214, "structure_is_from": "Alexandria"}], "energy_above_that_mixture_meV_per_atom": 15}, "structure": {"cell": {"a": 9.543, "b": 3.013, "c": 6.002, "beta": 108.38}, "sites": [["V", "4i", 0.3284, 0, 0.6658], ["V", "4i", 0.3318, 0, 0.1641], ["W", "2a", 0, 0, 0], ["Rh", "2c", 0, 0, 0.5]], "relaxed_in": "r²SCAN", "before_relaxation": {"source": "a calculated one from the Alexandria database", "space_group": "C2/m", "cell": {"a": 9.589, "b": 3.039, "c": 6.032, "beta": 108.24}, "sites": [["V", "4i", 0.3279, 0, 0.6667], ["V", "4i", 0.3312, 0, 0.1635], ["W", "2a", 0, 0, 0], ["Rh", "2c", 0, 0, 0.5]]}}, "notes_on_the_results": {"notes": ["No lower state came from starting with parallel or opposed spins."]}, "run_times": {"relaxation_and_ground_state": ["The learned potential PET-OMat, first guess at the structure, which DFT may not use (6 atoms): 11 s on 4 vCPUs (AMD EPYC).", "r²SCAN single point, 9 runs (6 atoms): from 10 s (120 k-points, spin-polarised) to 27 s (400 k-points, spin-polarised, light settings) on 4 vCPUs (AMD EPYC), summing to 2.6 min.", "r²SCAN single point, 2 runs (12 atoms, spin-polarised, light settings): 12 s (240 k-points) and 14 s (200 k-points) on 16 vCPUs (AMD EPYC).", "r²SCAN relaxation, 2 runs (6 atoms): 11 s (480 k-points, 5 steps) and 17 s (1,152 k-points, 4 steps) on 16 vCPUs (AMD EPYC).", "r²SCAN single point with band energies (6 atoms, 540 k-points, bands at 798 k-points): 10 s on 16 vCPUs (AMD EPYC).", "r²SCAN single point with density of states (6 atoms, 225 k-points, 1,800-point k-mesh for the density of states): 9 s on 16 vCPUs (AMD EPYC).", "r²SCAN+SOC single point with density of states (6 atoms, 225 k-points, 1,800-point k-mesh for the density of states): 26 s on 16 vCPUs (AMD EPYC).", "Together these used 38 vCPU-minutes."]}}